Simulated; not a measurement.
{"formula": "Ba3GeO", "space_group": "Pnma", "property": "relaxed structure and formation energy", "method": {"name": "r²SCAN+rVV10", "program": "dft", "known_error": "On compounds with a large volume per atom in our tests, it missed measured formation enthalpies by 0.06 eV per atom and volumes by 1.7% on average."}, "notes": ["A learned potential took the relaxation's first steps, and DFT finished it. No distortion of lower symmetry was looked for, except any that an order of spins or orbitals brings, so the crystal may be unstable against one.", "The hull is built from a list of measured and predicted phases of these elements, in the same method. Most of those were relaxed by a learned potential and then loosely by DFT, which in a few left the potential's cell as it was.", "A label such as Ba1 counts that element's sites, in the structure's order.", "The formation energy is relative to bcc Ba, diamond Ge and O₂ molecules."], "caution": "Some of these results are doubtful; see the notes after them.", "structure": {"cell": {"a": 7.582, "b": 10.701, "c": 7.513}, "sites": [["Ba", "4c", 0.0147, 0.25, 0.0733], ["Ba", "8d", 0.2171, 0.0381, 0.7162], ["Ge", "4c", 0.4706, 0.25, 0.9903], ["O", "4a", 0, 0, 0]], "relaxed_in": "r²SCAN+rVV10", "before_relaxation": {"source": "a calculated one from the Materials Project", "space_group": "Pnma", "cell": {"a": 7.723, "b": 10.834, "c": 7.573}, "sites": [["Ba", "4c", 0.0194, 0.25, 0.0784], ["Ba", "8d", 0.2107, 0.041, 0.7101], ["Ge", "4c", 0.4604, 0.25, 0.9869], ["O", "4a", 0, 0, 0]]}}, "values": {"formation_energy_eV_per_atom": -1.563, "energy_above_hull_meV_per_atom": 0, "cohesive_energy_eV_per_atom": 4.28, "band_gap_eV": 0.44, "gap_is_direct": false, "least_direct_gap_eV": 0.45, "density_g_per_cm3": 5.45, "volume_Å3_per_atom": 30.48, "magnetic_order": "none", "dimensions_of_bonding": 3, "is_polar": false, "nearest_neighbours_Å": {"Ba–O": 2.72, "Ba–Ge": 3.3}, "neighbours": {"Ba1": "2 O at 2.73 Å (156° apart), 4 Ge (2 at 3.30 to 3.51 and 2 at 4.17 to 4.25 Å) and 8 Ba at 3.83 to 3.88 Å", "Ba2": "2 O at 2.72 Å (157° apart) and 3 Ge (1 at 3.32, 1 at 3.62 and 1 at 3.80 Å) [1 more Ge at 4.47 Å]", "Ge": "10 Ba at 3.30 to 4.25 Å [2 more Ba at 4.47 Å]", "O": "6 Ba (4 at 2.72 and 2 at 2.73 Å) [OBa₆ octahedron]"}, "lowest_mixture_of_other_formulas": [{"formula": "Ba2Ge", "space_group": "Pnma", "share_of_atoms": 0.6, "formation_energy_eV_per_atom": -0.662, "structure_is_from": "the Materials Project"}, {"formula": "BaO", "space_group": "Fm-3m", "share_of_atoms": 0.4, "formation_energy_eV_per_atom": -2.831, "structure_is_from": "the Materials Project"}], "energy_above_that_mixture_meV_per_atom": -34}, "measured": ["The measured optical gap is 0.58 eV, at an unstated temperature, by diffuse reflectance, on a polycrystal, taken here to be of the form with space group Pnma (He et al., Advanced Science, 2023).", "Measured: band gap 0.58 eV (orthorhombic inverse perovskite, ceramic, 300 K, diffuse reflectance)."], "notes_on_the_results": {"notes": ["With a gap as narrow as this crystal's, r²SCAN+rVV10 can put the wrong valley lowest, as it does in Ge.", "Another structure of this formula, one built by analogy in space group Imma, lies 4 meV per atom above the crystal, which counts as a tie, and has nearly the same volume.", "The relaxed crystal is itself among the listed phases, one from the Materials Project, and the Materials Project or the COD lists a sample in its space group.", "No moments survive from a start with parallel spins.", "The band gap is indirect, from a point near k = (0, 0.1, 0) to Γ. At their nearest, the two edges' k-points lie 0.06 Å⁻¹ apart. The least direct gap lies at Γ. Here k is in the reciprocal axes of the conventional cell.", "In r²SCAN+rVV10, a gap as narrow as this crystal's is often half the real one, or less."]}, "run_times": {"relaxation_and_ground_state": ["r²SCAN+rVV10 single point, 2 runs (20 atoms): 15 s (72 k-points) and 27 s (3×3×3 k-mesh, spin-polarised) on 16 vCPUs.", "r²SCAN+rVV10 relaxation (20 atoms, 36 k-points, 7 steps): 49 s on 16 vCPUs (AMD EPYC).", "r²SCAN+rVV10 single point with band energies, 3 runs (20 atoms, 36 k-points): from 10 s (bands at 7 k-points) to 21 s (bands at 72 k-points) on 16 vCPUs, summing to 47 s.", "Together these used 37 vCPU-minutes."]}}